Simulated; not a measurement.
{"material": "amorphous SiO₂/largely crystalline HfO₂ with an oxide layer of 75% Ti and 25% Pm", "family": "dipole layers between amorphous silica and largely crystalline hafnia", "design": {"dopant": "Ti", "codopant": "Pm", "share": 25}, "added_cations_1e14_per_cm2": {"Pm": 1.81, "Ti": 5.44}, "method": "Learned potentials made this structure. NEP89 quenched the two films, and PET-MAD relaxed them, and then, with every mass set to 25 u, melted the middle of the stack at 5000 K, held it at 3200 K for 4.5 ps, cooled it to 1400 K in 9 ps and then to 100 K, and relaxed it. r²SCAN in our DFT code at 500 eV (PAW, Γ point, dipole correction) then relaxed it for up to 12 steps, towards 0.12 eV/Å. Atoms tagged 0 stayed where the potentials put them, and those tagged 2 moved as one body. The undoped stacks' and crystalline oxides' values were calculated beforehand in our DFT code, with the same PAW files. A threshold shift is the vacuum step of a blank, which is the same stack with a layer of HfO₂, less this stack's. The learned potential is poor for open 4f shells, so it melted La in place of Pm, and only the DFT relaxation tells the two apart. There Pm is trivalent, with its 4f electrons held in the core, so their levels are left out of the gap.", "check_against_measurements": "This method missed its check: for six elements, differences between mean shifts were 0.32 V off, where 0.25 was allowed and predicting no change gives 0.44. That supports a large change's direction, and not its size. The other quantities are unchecked. No measured shift was compared for Pm. Measured with Ti alone, in other stacks: about +0.25 V for 1 nm of its oxide (Maeng et al., Applied Physics Letters 96, 082905, 2010).", "limits": "There is no silicon channel, gate metal or fixed charge, and the layer was put at the interface by hand. The potentials have no explicit long-range electrostatics. PET-MAD's energies favour large dipoles more than r²SCAN's do, so it probably exaggerates differences between layers. The slab's free faces can set its gap. The melt's height is fixed by an assumed volume for each oxide, which the added thickness mostly repeats.", "note": "This is one small glass. Its step scatters from glass to glass by 0.6 to 1.2 V, depending on the layer, so only the mean of many is a prediction. A state's shares are as our DFT code divides it among the atoms, and another division would give other shares.", "caution": "Some of these results are doubtful; see the notes after them.", "zero_of_the_shifts": "The blank only adds HfO₂ to HfO₂, which should shift nothing, yet its vacuum step lies 0.26 ± 0.05 V from that of the stack with no layer, for an unknown cause. So the zero of these shifts is unsure by about that much, and those from the blank were mostly more negative than the measured ones. This layer's mean shift is negative from the blank and positive from the stack with no layer, so the calculation doesn't show which way it moves a threshold.", "threshold_shift_of_all_cells_V": {"mean": -0.133, "standard_error": 0.073, "cells": 127, "mean_from_the_stack_with_no_layer": 0.135}, "r2SCAN": {"vacuum_step_hafnia_less_silica_eV": -0.738, "slab_gap_eV": 2.407, "highest_filled_state_shares": {"O": 0.95, "Si": 0.0, "Hf": 0.05, "Ti": 0.0, "Pm": 0.0}, "lowest_empty_state_shares": {"O": 0.21, "Si": 0.0, "Hf": 0.01, "Ti": 0.77, "Pm": 0.0}, "threshold_shift_V": -0.631, "largest_force_left_eV_per_angstrom": 0.182, "dopants": {"Pm": {"effective_coordination_number": 6.34, "oxygen_bond_angstrom": 2.422, "share_of_its_oxygens_on_Si": 0.18, "share_of_its_oxygens_on_Hf": 0.73}, "Ti": {"effective_coordination_number": 4.24, "oxygen_bond_angstrom": 1.853, "share_of_its_oxygens_on_Si": 0.39, "share_of_its_oxygens_on_Hf": 0.28}}, "Si_O_Si_bridges": 44, "oxygens_on_one_Si": 8, "O_O_bonds": 0}, "structure_from_the_learned_potentials": {"cell_angstrom": [10.5, 10.5, 29.0], "elements": "O O Si O O O O Si Si O O Si O O O Si O O Si Si Si O O Si O O O Si O O Si Si O O O O O Si Si O O O Si Si O O Si O O Si O O O O O O O O O Si O Si Si O O O O Si Si O O Si Hf O O O Hf Hf O O O Hf O Hf O Hf Hf O O Hf Hf O O O O Hf O O O O Hf Hf O Hf Hf O O O O O O O O O Hf Hf Hf Hf O O O O O Hf O O Hf O O O O Hf O O O Hf Hf O O O Hf O O O O Ti O O O O O O Ti Pm O O O O Ti O Ti O Pm Ti O Ti O", "tags": "10001011101011000110110111110011001110110101000100010101111001010000100011221212111121222222212221121212211211221112122212211111111212221122122111111111111111111111111", "positions_angstrom": [[10.162, 2.29, 10.946], [0.514, 7.755, 7.966], [7.578, 5.099, 6.005], [5.448, 2.96, 7.359], [0.098, 10.169, 10.776], [6.96, 9.418, 5.788], [9.331, 8.192, 12.02], [10.417, 2.058, 12.544], [2.583, 0.588, 9.275], [1.35, 4.02, 5.42], [1.297, 7.865, 11.373], [0.034, 3.964, 6.405], [1.262, 1.47, 9.206], [4.236, 0.667, 12.869], [3.249, 5.728, 5.651], [6.077, 6.374, 8.258], [7.47, 6.648, 5.431], [10.063, 6.309, 9.92], [10.377, 1.048, 9.92], [3.808, 7.034, 6.415], [7.785, 0.721, 12.284], [6.88, 1.668, 13.229], [5.039, 7.69, 5.586], [7.782, 8.423, 11.616], [0.942, 5.291, 11.982], [7.65, 8.912, 10.049], [7.689, 0.902, 10.652], [5.858, 6.071, 11.461], [6.71, 7.757, 7.692], [0.316, 5.029, 7.596], [6.867, 10.32, 9.68], [0.238, 8.983, 11.879], [4.504, 6.445, 7.789], [2.979, 3.756, 7.492], [9.315, 0.902, 12.825], [2.992, 0.288, 10.8], [10.119, 3.425, 13.383], [4.164, 3.02, 8.316], [0.543, 4.801, 13.463], [8.476, 9.392, 16.897], [4.05, 3.232, 5.168], [1.906, 6.059, 9.548], [5.555, 2.891, 5.752], [0.941, 6.389, 10.84], [9.461, 0.794, 8.599], [3.743, 1.508, 8.724], [9.966, 0.881, 7.069], [5.429, 10.005, 10.433], [0.534, 10.145, 6.757], [2.902, 4.169, 5.9], [2.411, 9.718, 8.496], [5.956, 6.358, 9.864], [6.595, 4.036, 5.24], [1.434, 1.669, 12.955], [0.008, 2.388, 6.792], [7.323, 9.679, 12.567], [6.974, 7.094, 12.06], [4.499, 6.212, 12.378], [3.019, 4.096, 17.87], [0.559, 6.25, 8.607], [9.084, 4.483, 5.839], [4.519, 0.544, 11.273], [1.488, 8.949, 7.41], [4.373, 3.888, 9.682], [8.576, 0.774, 6.259], [6.12, 1.372, 5.577], [6.996, 5.216, 7.54], [7.029, 0.372, 6.514], [4.923, 3.466, 11.155], [2.605, 8.134, 6.524], [6.599, 0.377, 8.138], [6.583, 7.89, 6.067], [9.866, 0.384, 16.818], [2.869, 9.152, 20.078], [6.47, 5.584, 23.824], [1.551, 0.336, 22.018], [4.249, 3.892, 19.691], [2.662, 9.083, 22.3], [2.695, 7.14, 14.419], [9.328, 3.834, 21.82], [5.42, 2.162, 19.913], [1.536, 5.634, 18.489], [0.966, 0.264, 18.293], [9.437, 3.896, 19.792], [4.028, 2.086, 23.788], [1.97, 8.986, 18.261], [0.076, 0.332, 23.405], [4.081, 0.337, 21.824], [9.277, 2.086, 23.78], [2.665, 2.086, 22.309], [7.912, 5.583, 22.296], [9.275, 5.588, 23.776], [6.472, 9.079, 23.825], [5.461, 9.072, 19.945], [1.219, 2.084, 23.832], [5.327, 0.33, 23.409], [4.079, 3.833, 21.825], [0.541, 7.712, 18.74], [8.694, 1.332, 15.37], [6.798, 3.831, 22.017], [4.395, 7.307, 19.645], [5.326, 7.331, 23.402], [0.168, 5.57, 20.002], [5.326, 3.832, 23.41], [7.914, 2.083, 22.302], [8.125, 5.573, 20.113], [2.908, 5.5, 20.173], [1.549, 3.834, 22.019], [5.437, 5.578, 19.792], [8.228, 8.917, 20.087], [9.326, 7.332, 21.813], [6.798, 0.332, 22.015], [0.573, 3.487, 18.705], [7.699, 5.583, 16.263], [7.012, 2.223, 18.546], [0.074, 3.834, 23.408], [7.096, 9.008, 18.454], [2.662, 5.585, 22.302], [1.218, 5.586, 23.826], [9.33, 0.337, 21.817], [5.844, 7.428, 18.067], [4.076, 7.331, 21.818], [6.471, 2.08, 23.828], [4.486, 0.324, 19.646], [8.091, 2.377, 20.223], [3.758, 9.907, 17.734], [1.852, 2.12, 18.089], [8.356, 7.19, 18.154], [5.615, 3.918, 18.007], [2.848, 2.038, 19.983], [2.984, 7.145, 18.137], [0.073, 7.333, 23.4], [2.011, 4.439, 14.093], [1.545, 7.334, 22.008], [4.028, 9.082, 23.775], [7.912, 9.082, 22.294], [6.972, 5.662, 18.163], [3.028, 10.092, 15.076], [6.796, 7.333, 22.007], [1.22, 9.08, 23.825], [9.459, 7.238, 19.808], [9.278, 9.084, 23.77], [4.027, 5.586, 23.78], [6.318, 2.589, 16.158], [0.236, 5.591, 16.98], [6.942, 1.313, 15.035], [6.219, 0.36, 18.313], [5.298, 1.925, 10.93], [0.864, 8.91, 16.221], [0.756, 9.341, 13.374], [6.141, 4.454, 11.567], [3.86, 2.178, 15.103], [4.528, 3.473, 16.489], [9.269, 7.231, 15.951], [0.698, 2.007, 16.389], [8.245, 3.946, 18.15], [3.832, 3.453, 12.393], [4.411, 4.876, 15.3], [3.175, 2.042, 13.421], [5.831, 10.434, 15.538], [1.876, 8.783, 14.7], [3.86, 1.822, 17.458], [9.531, 3.766, 16.12], [3.499, 5.6, 13.886], [8.805, 1.427, 17.981], [4.219, 0.38, 16.192], [10.133, 5.744, 14.346]]}, "structure_after_r2SCAN": {"cell_angstrom": [10.5, 10.5, 29.0], "elements": "O O Si O O O O Si Si O O Si O O O Si O O Si Si Si O O Si O O O Si O O Si Si O O O O O Si Si O O O Si Si O O Si O O Si O O O O O O O O O Si O Si Si O O O O Si Si O O Si Hf O O O Hf Hf O O O Hf O Hf O Hf Hf O O Hf Hf O O O O Hf O O O O Hf Hf O Hf Hf O O O O O O O O O Hf Hf Hf Hf O O O O O Hf O O Hf O O O O Hf O O O Hf Hf O O O Hf O O O O Ti O O O O O O Ti Pm O O O O Ti O Ti O Pm Ti O Ti O", "tags": "10001011101011000110110111110011001110110101000100010101111001010000100011221212111121222222212221121212211211221112122212211111111212221122122111111111111111111111111", "positions_angstrom": [[10.205, 2.333, 11.001], [0.514, 7.755, 7.966], [7.578, 5.099, 6.005], [5.448, 2.96, 7.359], [0.072, 10.202, 10.788], [6.96, 9.418, 5.788], [9.37, 8.175, 12.016], [10.47, 2.153, 12.619], [2.585, 0.589, 9.286], [1.35, 4.02, 5.42], [1.305, 7.901, 11.339], [0.034, 3.964, 6.405], [1.262, 1.47, 9.236], [4.374, 0.53, 12.839], [3.249, 5.728, 5.651], [6.077, 6.374, 8.258], [7.47, 6.648, 5.431], [9.996, 6.384, 9.854], [10.361, 1.088, 9.949], [3.808, 7.034, 6.415], [7.845, 0.749, 12.304], [6.898, 1.733, 13.166], [5.039, 7.69, 5.586], [7.824, 8.428, 11.607], [0.587, 5.415, 12.019], [7.721, 8.919, 10.039], [7.764, 0.899, 10.659], [5.842, 6.085, 11.461], [6.71, 7.757, 7.692], [0.316, 5.029, 7.596], [6.93, 10.323, 9.676], [0.252, 9.01, 11.869], [4.504, 6.445, 7.789], [2.979, 3.756, 7.492], [9.345, 1.004, 12.904], [3.043, 0.279, 10.796], [10.212, 3.519, 13.503], [4.164, 3.02, 8.316], [0.469, 5.004, 13.562], [8.496, 9.695, 16.917], [4.05, 3.232, 5.168], [1.838, 6.018, 9.615], [5.555, 2.891, 5.752], [0.819, 6.44, 10.847], [9.461, 0.794, 8.599], [3.743, 1.508, 8.724], [9.966, 0.881, 7.069], [5.492, 9.973, 10.399], [0.534, 10.145, 6.757], [2.902, 4.169, 5.9], [2.411, 9.718, 8.496], [5.954, 6.331, 9.859], [6.595, 4.036, 5.24], [1.469, 1.72, 13.033], [0.008, 2.388, 6.792], [7.407, 9.696, 12.57], [6.989, 7.103, 12.019], [4.489, 6.32, 12.375], [2.85, 4.492, 18.032], [0.559, 6.25, 8.607], [9.084, 4.483, 5.839], [4.588, 0.513, 11.234], [1.488, 8.949, 7.41], [4.375, 3.881, 9.678], [8.576, 0.774, 6.259], [6.12, 1.372, 5.577], [6.996, 5.216, 7.54], [7.029, 0.372, 6.514], [4.889, 3.413, 11.151], [2.605, 8.134, 6.524], [6.599, 0.377, 8.138], [6.583, 7.89, 6.067], [9.71, 0.826, 16.912], [2.727, 9.57, 20.138], [6.344, 6.004, 23.9], [1.425, 0.756, 22.094], [4.113, 4.277, 19.733], [2.536, 9.502, 22.376], [2.942, 7.687, 14.48], [9.202, 4.254, 21.896], [5.302, 2.566, 20.009], [1.43, 5.982, 18.614], [0.895, 0.661, 18.203], [9.326, 4.343, 19.875], [3.902, 2.506, 23.865], [1.852, 9.368, 18.327], [-0.05, 0.752, 23.482], [3.955, 0.756, 21.9], [9.15, 2.505, 23.856], [2.539, 2.505, 22.385], [7.786, 6.003, 22.372], [9.149, 6.008, 23.852], [6.346, 9.498, 23.901], [5.336, 9.45, 20.001], [1.093, 2.504, 23.908], [5.201, 0.75, 23.485], [3.952, 4.252, 21.901], [0.327, 8.154, 18.668], [8.578, 1.717, 15.4], [6.671, 4.251, 22.094], [4.292, 7.685, 19.714], [5.199, 7.75, 23.479], [0.05, 6.039, 20.106], [5.2, 4.252, 23.486], [7.788, 2.502, 22.378], [7.999, 6.004, 20.167], [2.812, 5.923, 20.272], [1.422, 4.254, 22.095], [5.322, 5.938, 19.782], [8.08, 9.337, 20.125], [9.2, 7.752, 21.889], [6.672, 0.752, 22.091], [0.558, 3.821, 19.103], [7.646, 6.011, 16.32], [6.904, 2.605, 18.695], [-0.053, 4.253, 23.484], [6.993, 9.426, 18.469], [2.536, 6.005, 22.379], [1.092, 6.006, 23.902], [9.204, 0.757, 21.894], [5.742, 7.828, 18.12], [3.95, 7.751, 21.895], [6.345, 2.5, 23.905], [4.36, 0.71, 19.772], [7.996, 2.802, 20.312], [3.622, 10.321, 17.763], [1.722, 2.598, 18.121], [8.23, 7.578, 18.223], [5.516, 4.23, 18.016], [2.785, 2.345, 19.971], [2.853, 7.538, 18.239], [-0.053, 7.753, 23.476], [2.038, 4.998, 14.03], [1.419, 7.754, 22.084], [3.902, 9.501, 23.851], [7.786, 9.502, 22.371], [6.876, 6.054, 18.194], [2.903, 10.747, 15.011], [6.67, 7.752, 22.083], [1.094, 9.5, 23.901], [9.325, 7.666, 19.881], [9.151, 9.504, 23.846], [3.9, 6.006, 23.856], [6.457, 3.182, 16.016], [0.05, 5.798, 17.182], [6.843, 1.686, 15.002], [6.026, 0.768, 18.372], [5.36, 1.898, 10.87], [0.965, 9.131, 16.194], [0.763, 9.433, 13.345], [6.046, 4.46, 11.623], [4.222, 2.463, 14.935], [4.664, 3.782, 16.368], [9.41, 7.546, 16.247], [0.385, 2.612, 16.578], [8.148, 4.284, 18.197], [3.743, 3.225, 12.3], [4.436, 5.283, 15.357], [3.278, 1.86, 13.46], [5.83, 10.819, 15.687], [1.944, 9.201, 14.703], [3.712, 2.304, 17.285], [9.136, 4.179, 16.031], [3.537, 6.05, 13.971], [8.564, 1.606, 18.138], [4.165, 0.757, 16.273], [10.018, 5.849, 14.524]]}, "notes_on_the_results": {"known_limit": "Where our DFT code holds a lanthanide's 4f shell in the core, it uses pslibrary's PAW files with an added f projector. That projector was set by agreement with VASP, so a repeat in VASP isn't wholly independent. "}, "run_times": ["melt and quench of 2 cells with the learned potential PET-MAD, 64 runs (167 atoms): 2,032 to 8,424 s each on 4 vCPUs (AMD EPYC, Intel Xeon).", "r²SCAN relaxation in our DFT code, 128 runs (167 atoms): 123 to 1,285 s each on 16 vCPUs (AMD EPYC, Intel Xeon).", "HSE06 single point in our DFT code, 4 runs (167 atoms): 502 to 1,219 s each on 16 vCPUs (AMD EPYC, Intel Xeon)."]}